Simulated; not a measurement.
{"formula": "MgGa2V3O8", "space_group": "C2/m", "property": "relaxed structure and formation energy", "method": {"name": "r²SCAN+U (U = 1 eV on V)", "program": "dft", "known_error": "On oxides and halides with a U in our tests, it missed measured formation enthalpies by 0.03 eV per atom and volumes by 1% on average. Its competing phases and elements may have used any of our builds. Put on one zero, their energies agreed within 0.13 meV per atom in nine of ten, but about one magnetic run in fifty ended in another state."}, "notes": ["A learned potential took the relaxation's first steps, and DFT finished it. No distortion of lower symmetry was looked for, except any that an order of spins or orbitals brings, so the crystal may be unstable against one.", "The hull is built from a list of measured and predicted phases of these elements, in the same method. Most of those were relaxed by a learned potential and then loosely by DFT, which in a few left the potential's cell as it was.", "The energies of the metals with a U, and of O₂, F₂ and Cl₂, each have a shift that is fitted to measured formation enthalpies.", "A label such as V1 counts that element's sites, in the structure's order.", "The formation energy is relative to hcp Mg, α-Ga, V's fitted energy and O₂'s fitted energy.", "Our list of phases has no other structure of this formula, so none was compared.", "r²SCAN+U can choose the wrong magnetic order, or give one to a crystal that really has none."], "caution": "Some of these results are doubtful; see the notes after them.", "structure": {"cell": {"a": 10.276, "b": 5.799, "c": 5.936, "beta": 124.58}, "sites": [["Mg", "2a", 0, 0, 0], ["Ga", "4i", 0.3736, 0, 0.1289], ["V", "2c", 0, 0, 0.5], ["V", "4f", 0.25, 0.25, 0.5], ["O", "4i", 0.2423, 0, 0.2501], ["O", "4i", 0.2465, 0, 0.7441], ["O", "8j", 0.0027, 0.2396, 0.2597]], "relaxed_in": "r²SCAN+U (U = 1 eV on V)", "before_relaxation": {"source": "a guess, made by putting other elements into another crystal's structure, and relaxing or resizing it with learned potentials", "space_group": "C2/m", "cell": {"a": 10.118, "b": 5.95, "c": 5.906, "beta": 124.95}, "sites": [["Mg", "2a", 0, 0, 0], ["Ga", "4i", 0.3782, 0, 0.1318], ["V", "2c", 0, 0, 0.5], ["V", "4f", 0.25, 0.25, 0.5], ["O", "4i", 0.2458, 0, 0.2538], ["O", "4i", 0.2486, 0, 0.7398], ["O", "8j", 0.0046, 0.2412, 0.2544]]}}, "values": {"formation_energy_eV_per_atom": -2.482, "energy_above_hull_meV_per_atom": 1, "band_gap_eV": 0.0, "states_at_fermi_level_per_eV_per_atom": 0.03, "unenhanced_sommerfeld_coefficient_mJ_per_K2_per_mol_of_atoms": 0.07, "density_g_per_cm3": 5.07, "volume_Å3_per_atom": 10.4, "magnetic_order": "antiferromagnetic", "kind_of_order_is_decided_in_this_method": true, "net_moment_μB_per_formula_unit": 0.0, "dimensions_of_bonding": 3, "is_polar": false, "nearest_neighbours_Å": {"Ga–O": 1.86, "V–O": 2.0, "Mg–O": 2.05}, "neighbours": {"Mg": "6 O (2 at 2.05 and 4 at 2.06 Å) [MgO₆ octahedron, angles 85 to 95°]", "Ga": "4 O (3 at 1.86 and 1 at 1.88 Å) [GaO₄ tetrahedron]", "V1": "6 O (4 at 2.00 and 2 at 2.09 Å) [VO₆ octahedron]", "V2": "6 O (2 at 2.04, 2 at 2.06 and 2 at 2.09 Å) [VO₆ octahedron]", "O1 and O3": "1 Ga at 1.86 Å, 2 V at 2.00 to 2.09 Å and 1 Mg at 2.05 to 2.06 Å", "O2": "1 Ga at 1.88 Å and 3 V (2 at 2.06 and 1 at 2.09 Å)"}, "shortest_distances_of_other_pairs_Å": {"V–V": 2.9, "Mg–V": 2.97, "Ga–V": 3.42, "Mg–Ga": 3.44, "Ga–Ga": 3.58}, "lowest_mixture_of_other_formulas": [{"formula": "GaV2O4", "space_group": "I4_1/amd", "share_of_atoms": 0.5, "formation_energy_eV_per_atom": -2.368, "structure_is_by_analogy": true}, {"formula": "MgGaVO4", "space_group": "P4_122", "share_of_atoms": 0.5, "formation_energy_eV_per_atom": -2.599, "structure_is_from": "OQMD"}], "energy_above_that_mixture_meV_per_atom": 1}, "notes_on_the_results": {"notes": ["The states at the Fermi level are averaged over about 0.1 eV. Its bands overlap so little that this average may be what gives it most of them, so they and the Sommerfeld coefficient are only rough.", "Through its 6 O, Mg shares edges with 6 V, and corners with 6 Ga. Through its 4 O, Ga shares corners with 3 Mg and 9 V. Through its 6 O, each V shares edges with 2 Mg and 4 V, and corners with 6 Ga.", "The relaxed crystal is itself among the listed phases, one built by analogy with a form of MgZn₂V₃O₈.", "Occupations of the d shells' natural orbitals, out of 1 for each spin, with U = 1 eV on V: V2, majority 0.99, 0.97, 0.54, 0.22, 0.19 and minority 0.18, 0.17, 0.07, 0.06 × 2; V1, majority 0.98, 0.97, 0.28, 0.22, 0.13 and minority 0.23, 0.20, 0.12, 0.09, 0.08.", "The electrons with a U may settle in several states, and this is the lowest that a search found in this cell. The orbitals with a U have less symmetry than the starting structure, and the atoms were free to follow.", "Any gap is under 0.05 eV, as the valence and conduction bands touch or nearly do. They are at most 0.02 eV apart.", "The crystal comes out as a metal with its U, which suits insulators: a U favours moments, and an order of charges or orbitals that would open a gap can be missed."]}, "run_times": {"relaxation_and_ground_state": ["The learned potential PET-OMat, first guess at the structure, which DFT may not use (14 atoms): 12 s on 4 vCPUs (AMD EPYC).", "r²SCAN+U single point, 10 runs: from 14 s (14 atoms, 5×5×5 k-mesh, light settings) to 39 s (14 atoms, 4×4×4 k-mesh, spin-polarised) on 4 vCPUs (AMD EPYC), summing to 4.5 min.", "r²SCAN+U single point, 11 runs (spin-polarised): from 9 s to 71 s (both of those: 28 atoms, 64 k-points, light settings) on 16 vCPUs (AMD EPYC), summing to 4.8 min.", "r²SCAN+U search for the lowest filling of the orbitals, 3 runs (spin-polarised, light settings): from 41 s (14 atoms, 3×3×3 k-mesh) to 3.9 min (28 atoms, 15 k-points) on 4 vCPUs (AMD EPYC), summing to 6.0 min.", "r²SCAN+U relaxation, 7 runs (spin-polarised): from 22 s (14 atoms, 294 k-points, 2 steps) to 2.2 min (28 atoms, 147 k-points, 7 steps) on 16 vCPUs (AMD EPYC), summing to 7.2 min.", "r²SCAN+U single point with band energies, 2 runs (28 atoms, 147 k-points, spin-polarised): 44 s (bands at 28 k-points) and 87 s (bands at 151 k-points) on 16 vCPUs (AMD EPYC).", "Together these used 4.5 vCPU-hours."]}}